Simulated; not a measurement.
{"formula": "Co3Ir5", "space_group": "C2/c", "property": "orbital make-up of the electronic states", "method": {"name": "r²SCAN, with Löwdin's projections of the states", "program": "our DFT code", "known_error": "In our tests on 61 crystals, our DFT code and VASP agreed within 0.05 eV on a centre and 1 point on a share nine times in ten, but another choice of orbitals often changes a share by 10 to 60% of itself, and typically moves a centre by 0.1 eV, or by 0.3 for an early metal's d and 0.7 for a metal's p."}, "notes": ["Our DFT code projects the states on free atoms' orbitals, made orthogonal by Löwdin's method, and our own script averages over energy, so counts and shares are approximate.", "A shell's centre is the mean energy of the middle 80% of its filled states, over all its element's atoms, and its marks are the means around their 10% and 90% points. Its count includes its share of the bonds, so a formally empty shell has one too.", "Energies are from the Fermi level, and states are counted down to −12 eV. A shell may have gaps between its marks, so its centre is a mean and needn't be a level. Weight in a distant band can pull a mark far out, and the centre too.", "Densities of states are of both spins, and are converged to about 5%, except beside narrow peaks and in dips. Those at the Fermi level are averaged over about 0.1 eV, so beside a steep edge they take in its tail.", "The rest of the states lies in shells that aren't named, such as most elements' outer s, or in no orbital, as between the atoms. Most metals' empty p shells aren't projected on, so their neighbours' counts and shares take in part of that weight.", "These states are calculated without spin–orbit coupling, which would split Ir 5d.", "The remaining notes are on the crystal's structure and ground state.", "r²SCAN puts the magnetic metals Cr, Fe and Co too low in energy beside many of their compounds, so one that has been made can seem unstable, most of all where that element is among its competing phases.", "r²SCAN can give a metal moments that are too large, or that the real one lacks, and can choose the wrong order."], "structure": {"cell": {"a": 10.066, "b": 9.259, "c": 5.029, "beta": 116.16}, "sites": [["Co", "4e", 0, 0.0432, 0.25], ["Co", "8f", 0.1248, 0.289, 0.4964], ["Ir", "4e", 0, 0.5405, 0.25], ["Ir", "8f", 0.1223, 0.207, 0.0025], ["Ir", "8f", 0.2457, 0.0416, 0.7451]], "relaxed_in": "r²SCAN", "starting_structure": "a calculated one from the Alexandria database"}, "values": {"filled_shells": {"Co 3d": {"electrons_per_atom": 7.6, "centre_eV": -2.8, "lower_mark_eV": -5.2, "upper_mark_eV": -0.7}, "Ir 5d": {"electrons_per_atom": 7.9, "centre_eV": -3.85, "lower_mark_eV": -6.6, "upper_mark_eV": -0.9}}, "states_at_the_fermi_level_per_eV_per_atom": 0.89, "mean_states_per_eV_per_atom_in_ranges_from_the_fermi_level": {"−1.5 to 0 eV": 1.09, "−0.3 to 0 eV": 1.01, "0 to 0.3 eV": 0.92, "0 to 1.5 eV": 1.09}, "shares_at_the_fermi_level_percent": {"Ir 5d": 53, "Co 3d": 40, "the rest": 6}, "states_at_the_fermi_level_per_eV_per_atom_of_its_element": {"Co 3d": 0.96, "Ir 5d": 0.76}}, "ground_state": {"method": "r²SCAN", "program": "our DFT code", "energy_above_hull_meV_per_atom": 42, "magnetic_order": "ferromagnetic"}, "notes_on_the_results": {"notes": ["Within 1.5 eV of the Fermi level the density of states, per eV and atom and averaged over about 0.1 eV, is highest (1.29) at +1.15 eV. Within 1.5 eV of the Fermi level it is lowest (0.79) at the upper end of that range."]}, "run_times": {"this_property": ["Our DFT code, r²SCAN single point with density of states (16 atoms, 288 k-points, 1,500-point k-mesh for the density of states, spin-polarised): 3.2 min on 16 vCPUs (AMD EPYC)."]}}